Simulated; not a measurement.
{"formula": "C9H12OS5", "space_group": "P-1", "property": "relaxed structure and formation energy", "method": {"name": "r²SCAN+rVV10", "program": "dft", "known_error": "On molecular and organic crystals with hydrogen in our tests, none with a Hubbard U, it put 14 formation energies 0.1 eV per atom below their measured enthalpies, and made volumes 5% too small, on average. Its competing phases and elements may have used any of our builds. Put on one zero, their energies agreed within 0.13 meV per atom in nine of ten, but about one magnetic run in fifty ended in another state."}, "notes": ["The hull is built from a list of measured and predicted phases of these elements, in the same method. Most of those were relaxed by a learned potential and then loosely by DFT, which in a few left the potential's cell as it was.", "The formation energy leaves out zero-point energy, which matters with so much hydrogen.", "The cohesive energy is relative to free atoms, and not to free molecules.", "An organic compound can lie far above the hull and still keep, since its bonds change only over high barriers.", "The groups are judged by their atoms' distances, and leave out bonds to metals.", "A label such as C1 counts that element's sites, in the structure's order.", "The formation energy is relative to graphite, H₂ molecules, O₂ molecules and orthorhombic S₈.", "Our list of phases has no other structure of this formula, so none was compared.", "In a crystal of molecules, the gap in r²SCAN+rVV10 was typically 35 to 45% narrower than by G₀W₀ in our tests."], "structure": {"cell": {"a": 8.248, "b": 8.619, "c": 9.791, "alpha": 98.38, "beta": 106.61, "gamma": 113.12}, "sites": [["C", "2i", 0.017, 0.3284, 0.1303], ["C", "2i", 0.1125, 0.9875, 0.3073], ["C", "2i", 0.1806, 0.7677, 0.871], ["C", "2i", 0.2136, 0.8801, 0.3457], ["C", "2i", 0.2248, 0.3266, 0.8599], ["C", "2i", 0.2218, 0.3064, 0.0103], ["C", "2i", 0.3308, 0.6878, 0.4917], ["C", "2i", 0.341, 0.8608, 0.2925], ["C", "2i", 0.4072, 0.9381, 0.1802], ["H", "2i", 0.051, 0.4645, 0.1274], ["H", "2i", 0.1194, 0.335, 0.2349], ["H", "2i", 0.1229, 0.0235, 0.2069], ["H", "2i", 0.1487, 0.4007, 0.8211], ["H", "2i", 0.1731, 0.1082, 0.3992], ["H", "2i", 0.188, 0.7006, 0.7707], ["H", "2i", 0.2133, 0.9032, 0.8696], ["H", "2i", 0.2853, 0.2212, 0.0447], ["H", "2i", 0.3074, 0.4374, 0.092], ["H", "2i", 0.3349, 1.0133, 0.1387], ["H", "2i", 0.3719, 0.4018, 0.8703], ["H", "2i", 0.4403, 0.9725, 0.7689], ["O", "2i", 0.0318, 0.2359, 0.006], ["S", "2i", 0.1358, 0.1246, 0.7143], ["S", "2i", 0.1671, 0.7692, 0.4763], ["S", "2i", 0.3747, 0.7737, 0.0204], ["S", "2i", 0.3699, 0.5762, 0.6104], ["S", "2i", 0.4442, 0.7354, 0.3683]], "relaxed_in": "r²SCAN+rVV10", "before_relaxation": {"source": "a measured one from the Crystallography Open Database", "space_group": "P-1", "cell": {"a": 8.342, "b": 8.961, "c": 9.82, "alpha": 98.1, "beta": 106.58, "gamma": 112.74}, "sites": [["C", "2i", 0.0193, 0.3234, 0.1285], ["C", "2i", 0.1113, 0.9792, 0.3073], ["C", "2i", 0.1742, 0.7686, 0.8724], ["C", "2i", 0.213, 0.8764, 0.3463], ["C", "2i", 0.2203, 0.3201, 0.8587], ["C", "2i", 0.2231, 0.3044, 0.0092], ["C", "2i", 0.3295, 0.6916, 0.4927], ["C", "2i", 0.3363, 0.8552, 0.2922], ["C", "2i", 0.4004, 0.9279, 0.1782], ["H", "2i", 0.0423, 0.4361, 0.1211], ["H", "2i", 0.1108, 0.3336, 0.2208], ["H", "2i", 0.1194, 0.0051, 0.2161], ["H", "2i", 0.1445, 0.3767, 0.8254], ["H", "2i", 0.1724, 0.0851, 0.3848], ["H", "2i", 0.1754, 0.719, 0.7785], ["H", "2i", 0.1991, 0.8846, 0.8771], ["H", "2i", 0.2805, 0.2323, 0.0378], ["H", "2i", 0.2975, 0.4148, 0.0811], ["H", "2i", 0.3342, 0.992, 0.1443], ["H", "2i", 0.3469, 0.3925, 0.8685], ["H", "2i", 0.4672, 0.9944, 0.7757], ["O", "2i", 0.0377, 0.235, 0.0088], ["S", "2i", 0.1333, 0.1269, 0.7163], ["S", "2i", 0.1716, 0.7739, 0.4805], ["S", "2i", 0.3639, 0.7708, 0.0182], ["S", "2i", 0.3676, 0.5833, 0.6093], ["S", "2i", 0.4396, 0.7345, 0.3686]]}}, "values": {"formation_energy_eV_per_atom": -0.07, "energy_above_hull_meV_per_atom": 168, "cohesive_energy_eV_per_atom": 4.35, "band_gap_eV": 2.25, "gap_is_direct": false, "least_direct_gap_eV": 2.32, "density_g_per_cm3": 1.68, "volume_Å3_per_atom": 10.86, "magnetic_order": "none", "covalent_groups_of_non_metals_per_formula_unit": {"C9H12OS5": 1}, "dimensions_of_bonding": 0, "is_polar": false, "nearest_neighbours_Å": {"C–H": 1.09, "C–C": 1.35, "C–O": 1.42, "C–S": 1.65}, "neighbours": {"C1 and C6": "2 H at 1.10 Å (108° apart), 1 O at 1.42 to 1.43 Å and 1 C at 1.51 Å (O–C–C 109 to 111°)", "C2, C3, C5 and C9": "2 H at 1.09 to 1.10 Å (107 to 109° apart), 1 C at 1.49 to 1.51 Å and 1 S at 1.81 to 1.83 Å (C–C–S 112 to 117°)", "C4 and C8": "2 C at 1.35 to 1.49 Å (127 to 128° apart) and 1 S at 1.74 to 1.75 Å", "C7": "3 S (1 at 1.65 and 2 at 1.73 Å)", "H1, H2, H3, H4, H5, H6, H7, H8, H9, H10, H11 and H12": "1 C at 1.09 to 1.10 Å", "O": "2 C at 1.42 and 1.43 Å (112° apart)", "S1, S2, S3 and S5": "2 C at 1.73 to 1.83 Å (98 to 103° apart)", "S4": "1 C at 1.65 Å"}, "lowest_mixture_of_other_formulas": [{"formula": "CH4", "space_group": "I-43m", "share_of_atoms": 0.463, "formation_energy_eV_per_atom": -0.258, "structure_is_from": "the Materials Project"}, {"formula": "C", "share_of_atoms": 0.241}, {"formula": "S", "share_of_atoms": 0.185}, {"formula": "H2O", "space_group": "R-3", "share_of_atoms": 0.111, "formation_energy_eV_per_atom": -1.067, "structure_is_from": "the Materials Project"}], "energy_above_that_mixture_meV_per_atom": 168}, "measured": ["Measured at 291 K: a = 8.342 Å, b = 8.961 Å, c = 9.820 Å, α = 98.10°, β = 106.58° and γ = 112.74° (Hou et al., Acta Crystallographica E, 2009; COD 2222287). The relaxed volume is 5.7% smaller. In the measured cell, the relaxed fractional coordinates put every atom but H within 0.09 Å of its measured place, and every H within 0.25 Å. A measured place of H is often rough, above all where it was found with X-rays, which hardly see H and put it too near the atom that it is bonded to."], "notes_on_the_results": {"notes": ["DFT reaches this structure both by itself and after a learned potential has taken the relaxation's first steps. No distortion of lower symmetry was looked for, except any that an order of spins or orbitals brings, so the crystal may be unstable against one.", "Its volume ends 6% smaller than in the measured structure from which it began. The calculation leaves out thermal and zero-point expansion.", "The strongest bonds, judged by their lengths, form separate C₉H₁₂OS₅ groups, and the shortest contact between those is H–H at 2.25 Å. Between atoms other than H it is C–S at 3.50 Å.", "No moments survive from a start with parallel spins.", "The band gap is indirect, from Γ to the zone-boundary point k = (0.5, −0.5, 0). The least direct gap lies at the zone-boundary point k = (0.5, −0.5, 0). Here k is in the reciprocal axes of the conventional cell."]}, "run_times": {"relaxation_and_ground_state": ["The learned potential PET-MAD, first guess at the structure, which DFT may not use (54 atoms): 33 s on 4 vCPUs (AMD EPYC).", "r²SCAN+rVV10 single point, 2 runs (54 atoms, spin-polarised): 17 s (18 k-points) and 17 s (3×3×3 k-mesh) on 16 vCPUs (AMD EPYC).", "r²SCAN+rVV10 relaxation, 5 runs (54 atoms): from 12 s (3×3×3 k-mesh, 2 steps) to 29 s (18 k-points, 15 steps) on 16 vCPUs (AMD EPYC), summing to 1.7 min.", "r²SCAN+rVV10 single point with band energies, 2 runs (54 atoms, 3×3×3 k-mesh): 20 s (bands at 44 k-points) and 24 s (bands at 97 k-points) on 16 vCPUs (AMD EPYC).", "Together these used 50 vCPU-minutes."]}}